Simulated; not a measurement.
{"formula": "BaTeS3", "space_group": "Pnma", "property": "electronic permittivity and Born charges", "method": {"name": "HSE06 perturbation theory, with the ions held, on the structure from r²SCAN+rVV10", "program": "dft", "known_error": "In our tests of HSE06 on 19 crystals without moments, the electronic permittivity was typically 2% from the measured one, and at worst 35% too low."}, "notes": ["Those differ slightly, which adds to the error of any difference between the runs, and can by itself fail a check.", "The indices and the reflectance, at normal incidence, hold well below the gap and above the vibrations, and the polarisability is by Clausius and Mossotti's relation. A single permittivity is a mean over directions, and the single index and the reflectance follow from the mean electronic permittivity. The principal indices are listed lowest first, and the birefringence is their spread.", "Tensors have x along a and y in the plane of a and b, and a Born tensor is that of the atom at its site's listed position, with a row for each direction of the field. An element's sites are numbered in the structure's order.", "The structure's stability wasn't tested in HSE06.", "The values leave out spin–orbit coupling.", "The remaining notes are on the crystal's structure and ground state.", "The gap in r²SCAN+rVV10 is typically 20 to 30% too narrow, by our tests."], "caution": "Some of these results are doubtful; see the notes after them.", "structure": {"cell": {"a": 7.435, "b": 6.912, "c": 10.981}, "sites": [["Ba", "4c", 0.245, 0.25, 0.0869], ["Te", "4c", 0.4767, 0.25, 0.7552], ["S", "4c", 0.1309, 0.25, 0.5556], ["S", "8d", 0.1232, 0.514, 0.8416]], "relaxed_in": "r²SCAN+rVV10", "starting_structure": "a calculated one from the Materials Project"}, "values": {"electronic_permittivity": 5.6, "refractive_index": 2.37, "principal_refractive_indices": [2.334, 2.351, 2.413], "birefringence": 0.079, "reflectance_below_the_gap": 0.165, "electronic_polarisability_Å3_per_formula_unit": 20.4, "electronic_permittivity_tensor": [[5.45, 0, 0], [0, 5.82, 0], [0, 0, 5.53]], "born_charges_e": [{"site": "Ba", "mean": 2.86, "tensor": [[2.7, 0, -0.15], [0, 2.95, 0], [-0.36, 0, 2.92]]}, {"site": "Te", "mean": 2.58, "tensor": [[3.1, 0, 0.12], [0, 2.3, 0], [0.08, 0, 2.35]]}, {"site": "S1", "mean": -1.8, "tensor": [[-1.97, 0, -0.1], [0, -1.02, 0], [0.1, 0, -2.4]]}, {"site": "S2", "mean": -1.82, "tensor": [[-1.92, 0.04, 0.11], [-0.19, -2.12, -0.51], [0.03, -0.48, -1.43]]}]}, "ground_state": {"method": "r²SCAN+rVV10", "program": "dft", "energy_above_hull_meV_per_atom": 0, "magnetic_order": "none"}, "notes_on_the_results": {"notes": ["The field's k-mesh was a little too coarse. So HSE06's response is corrected by two thirds of the change that r²SCAN shows from that mesh to a converged one, since HSE06's electronic permittivity changed by about that share in our tests. Uncorrected, the mean electronic permittivity is 5.56."]}, "run_times": {"this_property": ["HSE06 single point (20 atoms, 8 k-points): 18 s on 16 vCPUs (AMD EPYC).", "HSE06 DFPT permittivity and Born charges with their ground state, 2 runs (20 atoms): 12 min (8 k-points) and 8.5 h (32 k-points) on 32 vCPUs (AMD EPYC).", "r²SCAN DFPT permittivity and Born charges with their ground state, 2 runs (20 atoms): 80 s (8 k-points) and 3.8 min (32 k-points) on 16 vCPUs (AMD EPYC).", "r²SCAN DFPT permittivity and Born charges with their ground state (20 atoms, 36 k-points, 75-point k-mesh for the density and further k-points of its own for the field's response): 75 s on 16 vCPUs (AMD EPYC).", "Together these used 281 vCPU-hours."]}}